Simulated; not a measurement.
{"material": "amorphous Ge₃₅Sn₁₂S₅₃", "family": "infrared chalcogenide glasses", "design": {"base": "S", "second": "Ge", "second_percent": 35, "third": "Sn", "third_percent": 12, "fourth": null, "fourth_percent": 0}, "nominal_atomic_percent": {"Ge": 35.0, "S": 53.0, "Sn": 12.0}, "method": "One cell of this glass, which learned potentials quenched from the melt and DFT then relaxed. One cell's values scatter about the glass's. The melts were cooled under a load, which was chosen to bring six trial glasses near their measured densities. So fast a quench leaves more disorder than a real glass has, and the composition may really crystallise or unmix. VASP then calculated the cells in r²SCAN+rVV10 at one k-point, without spin. A cell counts as relaxed if no force is over 0.15 eV/Å. A learned potential proposes how the ions follow a strain or a field, and directions in which it slides are pinned. That can leave one cell's modulus a fifth too high. The moduli are Voigt's averages, an upper bound. Neighbours are counted within 0.4 Å of the sum of their covalent radii but not across four-membered rings, and their means are over the atoms. The mean bond length averages each kind of bond's median. The formation energy is from the elements' crystals and molecules, whose runs had their own cutoff and k-meshes, with no correction. The electrons' responses are plain r²SCAN's. The spectrum is of independent electrons on a finer mesh, with the empty bands raised by HSE06's shift. Tauc's line is fitted where α is 100,000 to 400,000 per cm. The index is at 1550 nm, from that spectrum alone. The index leaves out the defects' absorption, below the Tauc gap or under 0.25 eV in r²SCAN. A nearly gapless cell's index can be a fifth from the others'.", "check_against_measurements": {"summary": "Against measurements on chalcogenide films and glasses, this method's mean error, and its root-mean-square error in a change, were: density 3% low and 4% (32 cases, and 1 with no value); Young's modulus 14% low and 20% (32 cases); index 7% high and 11% (18 cases); dielectric constant κ 4% high and 24% (8 cases, and 2 with no value); Tauc gap 22% low and 29% (27 cases). Over amorphous materials of all sorts, they were 1% high and 2% for 50 bond lengths, and 1% high and 13% for 53 coordination numbers. Between like materials the Tauc gap did no better than predicting no change. There were too few cases to judge dielectric constant κ. No formation energy or thermal conductivity was compared.", "properties": {"density": {"bar": "met", "least_change_taken_as_resolved": "10%"}, "Young's modulus": {"bar": "missed, with an error in a change of 20%, against a bar of 13% and 44% for predicting no change", "least_change_taken_as_resolved": "22%"}, "refractive index": {"bar": "missed, with an error in a change of 11%, against a bar of 3.5% and 22% for predicting no change", "least_change_taken_as_resolved": "13%"}, "mean bond length": {"bar": "missed, with an error in a change of 2.7% among films, against a bar of 2% and 22% for predicting no change", "least_change_taken_as_resolved": "4%"}, "mean coordination number": {"bar": "missed, with an error in a change of 13% (15% among films), against a bar of 10% and 69% for predicting no change", "least_change_taken_as_resolved": "17%"}}, "failed": {"Tauc gap, between like materials": "an error in a change of 29%, against a bar of 9% and 24% for predicting no change"}}, "atoms_in_the_cell": {"Ge": 35, "S": 53, "Sn": 12}, "density_g_per_cm3": 3.724, "youngs_modulus_gpa": 29.301, "mean_coordination": 2.88, "mean_bond_length_angstrom": 2.4, "formation_energy_ev_per_atom": -0.261, "static_dielectric_constant": 18.068, "refractive_index": 2.836, "tauc_gap_ev": 1.171, "bulk_modulus_gpa": 21.618, "shear_modulus_gpa": 11.499, "electronic_dielectric_constant": 7.918, "hse06_gap_between_levels_at_gamma_ev": 1.457, "failures": [], "structure_from_the_learned_potential": {"cubic_cell_side_angstrom": 13.586, "positions_angstrom": {"Ge": [[11.438, 5.205, 13.42], [1.605, 13.053, 7.506], [8.172, 9.594, 8.639], [3.915, 6.087, 8.425], [12.609, 6.43, 10.393], [5.601, 5.606, 2.254], [11.323, 6.51, 2.016], [4.717, 2.511, 0.231], [1.124, 4.399, 12.366], [11.178, 0.859, 0.823], [11.612, 9.863, 8.445], [11.619, 11.521, 3.685], [0.013, 3.022, 4.039], [3.279, 13.164, 10.56], [9.628, 12.842, 9.375], [7.029, 7.472, 11.08], [1.328, 10.608, 7.23], [5.079, 9.199, 2.871], [13.391, 8.228, 8.942], [13.499, 0.73, 6.151], [2.313, 8.996, 5.588], [7.099, 1.736, 0.389], [9.685, 1.311, 7.936], [13.309, 11.996, 0.477], [6.083, 6.981, 7.579], [6.037, 12.519, 2.869], [12.408, 8.065, 5.114], [4.041, 5.676, 11.235], [8.35, 1.24, 11.9], [2.215, 1.358, 0.297], [7.102, 5.16, 0.293], [2.385, 6.709, 6.511], [8.988, 8.908, 2.173], [11.017, 0.793, 5.908], [1.136, 6.527, 2.943]], "S": [[8.474, 3.513, 0.955], [0.373, 4.665, 10.245], [4.634, 1.343, 10.237], [9.936, 8.541, 7.727], [13.341, 4.016, 0.473], [11.569, 2.356, 8.593], [3.51, 0.5, 6.923], [3.155, 12.961, 12.793], [11.952, 8.668, 1.799], [11.197, 11.953, 1.271], [0.807, 8.801, 3.936], [6.617, 1.539, 5.407], [12.67, 7.062, 12.536], [7.756, 12.954, 10.733], [10.018, 13.154, 4.309], [10.489, 0.614, 12.185], [11.235, 11.367, 10.061], [4.359, 11.477, 9.691], [7.289, 6.128, 9.35], [8.694, 4.317, 6.642], [0.63, 2.87, 6.339], [1.384, 11.327, 1.834], [9.215, 6.629, 2.77], [0.072, 6.981, 7.031], [12.522, 5.915, 3.915], [7.677, 13.577, 1.646], [8.101, 9.444, 10.857], [6.272, 5.204, 4.344], [2.328, 5.493, 4.654], [4.165, 0.326, 2.865], [12.677, 10.825, 6.684], [5.165, 10.808, 1.344], [5.679, 4.167, 12.425], [1.598, 9.501, 9.205], [2.451, 6.099, 12.843], [4.177, 7.378, 1.984], [2.124, 2.518, 11.849], [13.56, 10.52, 12.451], [1.213, 13.455, 9.701], [4.244, 3.835, 2.107], [0.317, 0.557, 3.903], [8.277, 6.727, 12.831], [8.542, 11.635, 7.798], [11.242, 2.756, 4.732], [9.908, 9.906, 4.121], [7.055, 8.858, 3.77], [13.364, 0.499, 13.398], [8.458, 3.049, 10.612], [4.115, 10.066, 4.742], [10.647, 5.791, 9.721], [4.94, 7.771, 11.686], [4.538, 4.073, 7.478], [6.2, 9.274, 7.739]], "Sn": [[8.031, 6.74, 5.599], [7.864, 11.311, 4.964], [2.794, 2.555, 8.623], [11.435, 4.393, 6.964], [10.967, 3.433, 10.959], [8.21, 3.217, 4.218], [2.693, 10.388, 13.358], [4.285, 2.432, 4.755], [7.105, 2.638, 7.903], [11.241, 9.284, 12.989], [5.861, 13.26, 8.592], [2.372, 12.481, 4.054]]}}, "structure_relaxed_by_dft": {"cubic_cell_side_angstrom": 13.619, "positions_angstrom": {"Ge": [[11.428, 5.221, 13.444], [1.641, 13.089, 7.521], [8.131, 9.615, 8.638], [3.701, 6.05, 8.445], [12.656, 6.471, 10.422], [5.621, 5.582, 2.234], [11.229, 6.51, 2.012], [4.91, 2.495, 0.22], [1.141, 4.441, 12.417], [11.15, 0.83, 0.854], [11.621, 9.86, 8.432], [11.558, 11.525, 3.752], [13.615, 2.993, 4.021], [3.286, 13.168, 10.568], [9.636, 12.798, 9.38], [7.046, 7.492, 11.135], [1.326, 10.652, 7.229], [5.067, 9.152, 2.782], [13.417, 8.241, 8.918], [13.551, 0.703, 6.14], [2.248, 9.088, 5.495], [7.265, 1.674, 0.394], [9.805, 1.267, 8.02], [13.377, 12.085, 0.578], [5.943, 6.92, 7.689], [6.145, 12.415, 2.685], [12.357, 8.019, 5.199], [4.065, 5.687, 11.285], [8.463, 1.254, 11.883], [2.501, 1.435, 0.304], [7.206, 5.158, 0.33], [2.473, 6.781, 6.36], [8.966, 8.932, 2.162], [11.059, 0.762, 5.951], [0.994, 6.585, 2.867]], "S": [[8.586, 3.496, 1.012], [0.388, 4.694, 10.287], [4.661, 1.304, 10.249], [9.914, 8.555, 7.741], [13.392, 4.089, 0.498], [11.69, 2.331, 8.678], [3.54, 0.514, 6.939], [3.167, 12.963, 12.791], [11.72, 8.722, 1.787], [11.228, 11.963, 1.284], [0.63, 8.826, 3.934], [6.697, 1.607, 5.439], [12.647, 7.143, 12.554], [7.799, 13.019, 10.755], [10.002, 13.156, 4.424], [10.599, 0.643, 12.163], [11.255, 11.334, 10.083], [4.318, 11.484, 9.636], [7.327, 6.175, 9.389], [8.758, 4.323, 6.817], [0.662, 2.855, 6.296], [1.441, 11.342, 1.878], [9.132, 6.624, 2.767], [0.13, 6.969, 7.008], [12.461, 5.922, 3.898], [7.848, 13.482, 1.565], [8.08, 9.485, 10.866], [6.158, 5.201, 4.403], [2.23, 5.505, 4.564], [4.403, 0.262, 2.804], [12.7, 10.867, 6.7], [5.265, 10.702, 1.202], [5.772, 4.19, 12.479], [1.622, 9.48, 9.171], [2.433, 6.179, 12.849], [4.136, 7.322, 1.971], [2.25, 2.607, 11.904], [13.603, 10.664, 12.513], [1.223, 13.545, 9.704], [4.266, 3.812, 2.03], [0.259, 0.567, 3.872], [8.347, 6.758, 12.868], [8.519, 11.651, 7.784], [11.225, 2.758, 4.843], [9.728, 10.029, 4.122], [6.943, 8.763, 3.844], [13.434, 0.602, 0.132], [8.562, 3.11, 10.638], [3.949, 10.211, 4.483], [10.704, 5.786, 9.722], [4.963, 7.796, 11.757], [4.634, 4.047, 7.564], [6.166, 9.244, 7.723]], "Sn": [[7.92, 6.687, 5.82], [7.547, 11.194, 4.939], [2.827, 2.543, 8.681], [11.504, 4.401, 7.055], [11.094, 3.454, 11.017], [8.307, 3.283, 4.334], [2.639, 10.401, 13.363], [4.48, 2.904, 5.007], [7.271, 2.53, 8.02], [11.24, 9.413, 12.96], [5.818, 13.29, 8.519], [2.527, 12.649, 4.019]]}}, "run_times": ["melt and quench on a learned NEP in LAMMPS, and an anneal on PET-MAD-S 1.6, 6 runs (100 atoms): 1,233 to 1,385 s each on 4 vCPUs (Intel Xeon).", "r²SCAN+rVV10 relaxation in VASP, 6 runs (100 atoms): 643 to 1,353 s each on 16 vCPUs (AMD EPYC).", "r²SCAN response to a field in VASP, 4 runs (100 atoms): 1,093 to 2,224 s each on 16 vCPUs (AMD EPYC, Intel Xeon).", "r²SCAN+rVV10 force constants in VASP, 4 runs (100 atoms): 337 to 765 s each on 16 vCPUs (AMD EPYC, Intel Xeon).", "r²SCAN+rVV10 elastic constants in VASP, 6 runs (100 atoms): 909 to 1,121 s each on 16 vCPUs (AMD EPYC, Intel Xeon).", "HSE06 levels in VASP, 4 runs (100 atoms): 138 to 397 s each on 16 vCPUs (AMD EPYC).", "r²SCAN optical spectrum in VASP, 4 runs (100 atoms): 415 to 881 s each on 16 vCPUs (AMD EPYC, Intel Xeon)."]}